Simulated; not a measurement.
{"formula": "Ca3Zn2Ga9", "space_group": "Immm", "property": "plasma frequency and Fermi velocity", "method": {"name": "r²SCAN", "program": "The DFT code and BoltzTraP2 26.3.1", "known_error": "In our tests on 28 metals, its plasma frequencies missed the measured ones by 13% in the median and were mostly too high, most of all in the magnets Fe and FeSn, at 1.7 and 2.6 times the measured."}, "notes": ["BoltzTraP2 interpolated the bands from 2392 irreducible k-points. The sums over the Fermi surface are at 300 K, without spin–orbit coupling. The plasma frequency is Drude's, unscreened. All electrons are taken to have one mean free path λ, which isn't calculated. Correlations that make electrons heavier are left out."], "structure": {"cell": {"a": 4.279, "b": 9.83, "c": 12.688}, "sites": [["Ca", "2a", 0, 0, 0], ["Ca", "4i", 0, 0, 0.3109], ["Zn", "4h", 0, 0.2049, 0.5], ["Ga", "2d", 0.5, 0, 0.5], ["Ga", "8l", 0, 0.2783, 0.1438], ["Ga", "8l", 0, 0.3702, 0.341]], "relaxed_in": "r²SCAN", "starting_structure": "a calculated one from the Alexandria database"}, "values": {"plasma_frequency_eV": 4.8, "rms_fermi_velocity_1e5_m_per_s": 7.42, "resistivity_times_mean_free_path_1e-16_ohm_m2": 16.9, "lowest_plasma_frequency_eV": 4.49, "highest_plasma_frequency_eV": 5.07, "resistivity_times_mean_free_path_along_best_axis_1e-16_ohm_m2": 14.8, "resistivity_times_mean_free_path_along_worst_axis_1e-16_ohm_m2": 18.3}, "ground_state": {"method": "r²SCAN", "program": "dft", "energy_above_hull_meV_per_atom": 50, "magnetic_order": "none"}, "notes_on_the_results": {"notes": ["The plasma frequency is 5.07 eV along a, 4.82 along c and 4.49 along b, with a root mean square of 4.80. On their own k-mesh, these sums have 0.30 states per eV and atom at the Fermi level.", "The resistivity times λ is 14.8 × 10⁻¹⁶ Ω m² along a, 18.1 along b and 18.3 along c, with a harmonic mean of 16.9."]}, "run_times": {"this_property": ["r²SCAN single point with band energies, 10 runs (14 atoms, 160 k-points): from 11 s (bands at 54 k-points) to 60 s (bands at 1,196 k-points) on 16 vCPUs (AMD EPYC), summing to 5.3 min.", "BoltzTraP2, band interpolation and Boltzmann transport, 5 runs (14 atoms, 6 bands): from 6 s (54 irreducible k-points) to 39 s (2,392 irreducible k-points) on 4 vCPUs (AMD EPYC), summing to 71 s.", "Together these used 89 vCPU-minutes."]}}